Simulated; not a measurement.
{"formula": "Mg2Co2In", "space_group": "P4/mbm", "property": "magnetic ground state among collinear orders", "method": {"name": "r²SCAN", "program": "dft", "known_error": "On insulators without a U in our tests, it told rightly whether a magnet has a net moment or is an antiferromagnet in 124 of 135, missed measured ordered moments by 0.4 μB on average, and gave an order to 9 of 22 that really have none. Its competing phases and elements may have used any of our builds. Put on one zero, their energies agreed within 0.13 meV per atom in nine of ten, but about one magnetic run in fifty ended in another state."}, "notes": ["The moments are spins alone, and a site's is that within a sphere whose radius is about 0.4 of its atom's shortest bond.", "r²SCAN puts the magnetic metals Cr, Fe and Co too low in energy beside many of their compounds, so one that has been made can seem unstable, most of all where that element is among its competing phases."], "caution": "Some of these results are doubtful; see the notes after them.", "structure": {"cell": {"a": 6.392, "c": 4.132}, "sites": [["Mg", "4g", 0.1664, 0.6664, 0], ["Co", "4h", 0.3784, 0.8784, 0.5], ["In", "2b", 0, 0, 0.5]], "relaxed_in": "r²SCAN", "starting_structure": "a calculated one from the Alexandria database"}, "values": {"magnetic_order": "antiferromagnetic", "kind_of_order_is_decided_in_this_method": true, "net_moment_μB_per_formula_unit": 0.0, "site_moments_μB": {"Co": [1.51, -1.51]}, "list_of_orders": [{"order": "the ground state's order (spins opposed in none of the Co–Co pairs at 2.20 Å, all at 3.59 Å and all at 4.13 Å)", "energy_meV_per_magnetic_atom": -155}, {"order": "spins opposed in none of the Co–Co pairs at 2.20 Å, none at 3.59 Å and all at 4.13 Å", "energy_meV_per_magnetic_atom": -16.5}, {"order": "spins opposed in none of the Co–Co pairs at 2.20 Å, all at 3.59 Å and none at 4.13 Å", "energy_meV_per_magnetic_atom": -15.8}, {"order": "parallel spins", "energy_meV_per_magnetic_atom": 0}, {"order": "spins opposed in all of the Co–Co pairs at 2.20 Å, half at 3.59 Å and all at 4.13 Å (0.7 μB on Co)", "energy_meV_per_magnetic_atom": 68}]}, "ground_state": {"method": "r²SCAN", "program": "dft", "energy_above_hull_meV_per_atom": 160}, "notes_on_the_results": {"notes": ["By their coarse meshes of k-points, the list's energies can be several meV off.", "Spins are parallel out to 2.20 Å, and opposed in all of the Co–Co pairs at 3.59 Å and in all at 4.13 Å.", "This is the lowest state found from 17 collinear starts. The list's distances and energies, per Co, are from rougher runs with fewer k-points, on one structure close to the final one. With the two compared states relaxed and with the full k-points, this state lies 111 meV per Co below parallel spins. The list leaves out further states, from +86 up.", "Calculated moments can open a gap as narrow as this crystal's in one that is really a metal, as r²SCAN's do in TaSe₂, though a real gap may also be wider."]}}